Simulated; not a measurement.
{"material": "NiB on GaN(0001)", "family": "contacts to nitride semiconductors", "design": {"semiconductor": "GaN", "face": "(0001)", "contact": "NiB"}, "name": "NiB on GaN(0001)", "semiconductor": "GaN", "semiconductor_face": "(0001)", "contact": "NiB", "contact_structure": "relaxed from COD 9008947", "contact_space_group": "Cmcm", "spin": "none, so any magnetic order is left out", "terminating_element": null, "segregated_element": null, "method": "Periodic cells of alternating semiconductor and contact, each with two interfaces and its own orientation of the contact, which takes the strain. The learned potential PET-MAD chose each cell's endings and arrangement. Our DFT code then relaxed all but the semiconductor's middle in r²SCAN (PAW, 480 eV). A barrier joins r²SCAN's Fermi level to the bulk's HSE06 band edges through the electrostatic potential in that middle, with spin–orbit coupling in the valence edge. It is the named face's, and the interface energy is the mean of that face's and the opposite one's. The interface energy is against the bulk semiconductor and the strained contact, whose strain energy is the learned potential's, at the chemical potentials given, which are in the middle of any range that is left free, and against the pure element for any added atoms. That with no reservoir has each cell at the potentials that favour it least, of those that the two crystals allow. A relaxation has settled once its forces are under 0.12 eV/Å and the next step promises under 0.03 eV, or once they are under 0.35 eV/Å and two steps have gained under 0.03 eV.", "check_against_measurements": {"summary": "This method failed its comparison with measurements on such contacts. Against published electron barriers of 13 contacts on GaN and AlN, it was 1.16 eV off (root mean square), though studies of n-type and p-type layers differ by more than that among themselves. Within one study, the difference between two contacts was 1.00 eV off, which is worse than the 0.42 eV of predicting none. AlGaN₂, BN, most compounds and interface energies are unchecked. That comparison came before the search was made to favour stoichiometric faces, and a rerun of most of its cases was still worse than predicting none. The calculated gaps of GaN and AlN are 3.15 and 5.61 eV, against a measured 3.43 (Liu et al., MRS Proceedings) and 6.02 (Physical Review B 82, 075208, 2010). So these values are this method's, and aren't known to be a real contact's.", "properties": {}}, "notes": ["on this polar face the barrier is rough, as the potential's slope in the semiconductor's middle is followed in a straight line to the face", "every interface is clean and at 0 K; the search lets the outer 3 to 4 Å of each crystal mix, which for a reactive metal can take up most or all of the contact, as that may be only 11 Å thick", "the search is short and can miss the lowest arrangement, and the barriers have no image lowering or band bending", "the k-mesh is shifted to leave out the zone's centre, so states at a band's very edge aren't sampled; a negative barrier means that the Fermi level lies in the band, and its size is rough", "VASP supplied the band edges' small steps from the k-mesh to the true extrema, and the spin–orbit shift", "in choosing the cells, any more or less N than a stoichiometric face has was priced at whichever end of the semiconductor's range of chemical potentials favours it least", "the search could add or remove outer atoms, so the element that meets the contact needn't be the one that usually ends this face"], "electron_barrier_eV": 1.24, "hole_barrier_eV": 1.91, "hse06_band_gap_eV": 3.15, "interface_energy_J_per_m2": 1.45, "interface_energy_with_no_reservoir_J_per_m2": 1.56, "values_are": "means over the cells", "cells_without_a_result": 0, "barrier_standard_error_eV": 0.23, "barrier_standard_error_is": "from these cells' scatter", "chemical_potentials_against_the_elements_eV": {"Ga": -0.65, "N": -0.65, "Ni": -0.25, "B": -0.25}, "cells": [{"contact_face": "(021)", "contact_strains_percent": [1.7, -5.3], "area_angstrom2": 52.8, "formula": "B44Ga54N54Ni48", "electron_barrier_eV": 1.7, "hole_barrier_eV": 1.45, "interface_energy_J_per_m2": 1.31, "rough_electron_barrier_at_the_opposite_face_eV": 0.55, "k_mesh": [6, 4, 1], "largest_force_eV_per_angstrom": 0.092, "relaxation_settled": true, "thickest_mixed_layer_angstrom": 0.0, "contact_atoms": 92, "contact_atoms_over_3.6_angstrom_from_the_semiconductors": 64, "structure_from_the_learned_potential": {"lattice_angstrom": [[0.0, 5.523, 0.0], [-9.565, 0.0, 0.0], [4.359, -0.29, 37.8]], "species": ["Ni", "Ni", "Ni", "Ni", "B", "B", "B", "B", "B", "B", "B", "B", "Ni", "Ni", "Ni", "Ni", "Ni", "Ni", "Ni", "Ni", "B", "B", "B", "B", "N", "N", "N", "N", "N", "N", "Ga", "Ga", "Ga", "Ga", "Ga", "Ga", "N", "N", "N", "N", "N", "N", "Ga", "Ga", "Ga", "Ga", "Ga", "Ga", "N", "N", "N", "N", "N", "N", "Ga", "Ga", "Ga", "Ga", "Ga", "Ga", "N", "N", "N", "N", "N", "N", "Ga", "Ga", "Ga", "Ga", "Ga", "Ga", "N", "N", "N", "N", "N", "N", "Ga", "Ga", "Ga", "Ga", "Ga", "Ga", "N", "N", "N", "N", "N", "N", "Ga", "Ga", "Ga", "Ga", "Ga", "Ga", "N", "N", "N", "N", "N", "N", "Ga", "Ga", "Ga", "Ga", "Ga", "Ga", "N", "N", "N", "N", "N", "N", "Ga", "Ga", "Ga", "Ga", "Ga", "Ga", "N", "N", "N", "N", "N", "N", "Ga", "Ga", "Ga", "Ga", "Ga", "Ga", "Ni", "Ni", "Ni", "Ni", "Ni", "Ni", "Ni", "Ni", "B", "B", "B", "B", "B", "B", "B", "B", "Ni", "Ni", "Ni", "Ni", "Ni", "Ni", "Ni", "Ni", "B", "B", "B", "B", "B", "B", "B", "B", "Ni", "Ni", "Ni", "Ni", "Ni", "Ni", "Ni", "Ni", "B", "B", "B", "B", "B", "B", "B", "B", "Ni", "Ni", "Ni", "Ni", "Ni", "Ni", "Ni", "Ni", "B", "B", "B", "B", "B", "B", "B", "B", "Ni", "Ni", "Ni", "Ni"], "cartesian_positions_angstrom": [[-2.982, 4.838, -15.523], [-7.765, 3.434, -15.515], [-2.952, 2.114, -15.478], [-7.735, 0.643, -15.476], [-4.354, 0.781, -14.602], [-9.138, 1.97, -14.598], [-4.336, 3.378, -14.572], [-9.115, 4.896, -14.565], [-6.03, 3.38, -14.009], [-1.242, 4.888, -14.006], [-6.09, 0.621, -13.946], [-1.306, 2.13, -13.938], [-2.604, 0.734, -13.475], [-7.388, 2.009, -13.457], [-2.616, 3.621, -13.384], [-7.39, 4.654, -13.383], [-4.735, 4.85, -13.244], [-9.505, 3.42, -13.238], [-4.872, 1.984, -12.939], [-0.085, 0.761, -12.934], [-1.505, 2.417, -12.183], [-6.302, 0.355, -12.182], [-3.226, 5.232, -11.99], [-8.037, 2.98, -11.954], [-1.585, 2.658, -10.746], [-6.372, 0.104, -10.743], [-0.001, 0.047, -10.773], [-4.791, 2.712, -10.773], [-3.173, 5.429, -10.605], [-7.969, 2.844, -10.563], [-1.482, 4.566, -10.093], [-4.83, 4.503, -10.079], [-3.248, 1.837, -10.073], [-8.008, 4.746, -10.056], [-6.316, 1.911, -9.996], [-0.007, 1.776, -9.993], [-1.575, 4.578, -8.14], [-4.8, 4.595, -8.133], [-3.184, 1.833, -8.128], [-7.96, 4.633, -8.115], [0.004, 1.846, -8.076], [-6.379, 1.849, -8.076], [-3.183, 5.507, -7.491], [-4.772, 2.761, -7.442], [-7.969, 2.787, -7.449], [-0.0, 5.519, -7.438], [-1.6, 2.756, -7.446], [-6.37, 0.007, -7.437], [-6.373, 0.002, -5.506], [-7.97, 2.768, -5.512], [-3.186, -0.005, -5.541], [-4.776, 2.762, -5.51], [-0.001, -0.001, -5.507], [-1.598, 2.76, -5.513], [-7.969, 4.605, -4.856], [0.001, 1.844, -4.861], [-4.775, 4.604, -4.861], [-6.375, 1.846, -4.86], [-1.598, 4.602, -4.862], [-3.186, 1.832, -4.863], [-7.971, 4.602, -2.917], [0.0, 1.841, -2.917], [-4.783, 4.602, -2.917], [-6.377, 1.841, -2.917], [-1.594, 4.602, -2.917], [-3.188, 1.841, -2.917], [-6.377, 0.0, -2.277], [-7.971, 2.761, -2.277], [-3.188, 0.0, -2.277], [-4.783, 2.761, -2.277], [0.0, 0.0, -2.277], [-1.594, 2.761, -2.277], [-6.377, 0.0, -0.32], [-7.971, 2.761, -0.32], [-3.188, 0.0, -0.32], [-4.783, 2.761, -0.32], [0.0, 0.0, -0.32], [-1.594, 2.761, -0.32], [-7.971, 4.602, 0.32], [0.0, 1.841, 0.32], [-4.783, 4.602, 0.32], [-6.377, 1.841, 0.32], [-1.594, 4.602, 0.32], [-3.188, 1.841, 0.32], [-7.971, 4.602, 2.277], [0.0, 1.841, 2.277], [-4.783, 4.602, 2.277], [-6.377, 1.841, 2.277], [-1.594, 4.602, 2.277], [-3.188, 1.841, 2.277], [-6.377, 0.0, 2.917], [-7.971, 2.761, 2.917], [-3.188, 0.0, 2.917], [-4.783, 2.761, 2.917], [0.0, 0.0, 2.917], [-1.594, 2.761, 2.917], [-6.38, -0.001, 4.872], [-7.97, 2.762, 4.873], [-3.192, -0.0, 4.872], [-4.785, 2.76, 4.874], [0.002, -0.002, 4.874], [-1.595, 2.759, 4.871], [-7.969, 4.601, 5.514], [0.002, 1.842, 5.502], [-4.787, 4.602, 5.504], [-6.379, 1.838, 5.508], [-1.596, 4.602, 5.499], [-3.19, 1.841, 5.508], [-1.598, 4.6, 7.452], [-9.56, 1.843, 7.458], [-4.793, 4.603, 7.461], [-6.382, 1.833, 7.468], [-3.192, 1.84, 7.469], [-7.969, 4.6, 7.479], [-1.587, 2.762, 8.086], [-3.195, 5.511, 8.085], [-0.01, 0.004, 8.082], [-4.795, 2.766, 8.089], [-7.969, 2.756, 8.104], [-6.375, 0.001, 8.122], [-0.025, 0.008, 10.033], [-1.582, 2.759, 10.045], [-4.803, 2.769, 10.048], [-3.197, 5.506, 10.047], [-7.961, 2.748, 10.085], [-6.382, -0.002, 10.1], [-3.195, 1.845, 10.629], [-8.012, 4.609, 10.701], [-1.598, 4.596, 10.721], [0.002, 1.833, 10.765], [-6.357, 1.838, 10.779], [-4.786, 4.594, 10.806], [-8.025, 3.2, 12.857], [-3.217, 4.527, 12.87], [-8.028, 0.373, 12.904], [-3.225, 1.789, 13.005], [-5.43, 3.177, 13.056], [-5.414, 0.397, 13.063], [-0.682, 4.538, 13.096], [-0.634, 1.779, 13.138], [-6.735, 1.787, 13.618], [-6.734, 4.544, 13.653], [-1.948, 0.392, 13.683], [-1.944, 3.166, 13.696], [-8.497, 1.795, 14.266], [-8.517, 4.53, 14.275], [-3.729, 0.368, 14.284], [-3.731, 3.197, 14.291], [-5.082, 1.788, 15.141], [-5.106, 4.543, 15.167], [-0.306, 0.39, 15.184], [-0.316, 3.17, 15.192], [-7.24, 3.162, 15.309], [-7.238, 0.405, 15.31], [-2.469, 4.546, 15.342], [-2.458, 1.78, 15.352], [-8.627, 1.782, 16.115], [-8.622, 4.541, 16.124], [-3.854, 3.165, 16.13], [-3.857, 0.4, 16.127], [-0.812, 1.776, 16.681], [-0.813, 4.544, 16.684], [-5.6, 3.155, 16.667], [-5.6, 0.408, 16.666], [-7.001, 1.782, 17.464], [-6.996, 4.543, 17.46], [-2.22, 3.162, 17.478], [-2.222, 0.399, 17.481], [-4.362, 1.781, 17.67], [-4.366, 4.542, 17.678], [-9.137, 3.161, 17.672], [-9.135, 0.4, 17.67], [-0.986, 1.778, 18.482], [-0.986, 4.542, 18.482], [-5.772, 3.158, 18.476], [-5.772, 0.402, 18.476], [-2.722, 1.778, 19.013], [-2.723, 4.536, 19.013], [-7.502, 3.163, 19.007], [-7.502, 0.398, 19.008], [-8.913, 1.783, 19.812], [-8.92, 4.544, 19.815], [-4.14, 3.156, 19.819], [-4.134, 0.395, 19.814], [-6.276, 1.778, 20.029], [-6.272, 4.542, 20.019], [-1.489, 3.157, 20.019], [-1.492, 0.4, 20.029], [-2.904, 1.771, 20.808], [-2.891, 4.53, 20.811], [-7.671, 3.167, 20.807], [-7.684, 0.405, 20.806], [-4.645, 1.75, 21.373], [-4.646, 4.542, 21.368], [-9.429, 3.152, 21.364], [-9.425, 0.424, 21.37], [-1.264, 1.783, 22.185], [-1.229, 4.53, 22.171], [-6.011, 3.165, 22.177], [-6.045, 0.389, 22.186]]}, "structure_relaxed_in_r2scan": {"lattice_angstrom": [[0.0, 5.523, 0.0], [-9.565, 0.0, 0.0], [4.365, -0.286, 37.827]], "species": ["Ni", "Ni", "Ni", "Ni", "B", "B", "B", "B", "B", "B", "B", "B", "Ni", "Ni", "Ni", "Ni", "Ni", "Ni", "Ni", "Ni", "B", "B", "B", "B", "N", "N", "N", "N", "N", "N", "Ga", "Ga", "Ga", "Ga", "Ga", "Ga", "N", "N", "N", "N", "N", "N", "Ga", "Ga", "Ga", "Ga", "Ga", "Ga", "N", "N", "N", "N", "N", "N", "Ga", "Ga", "Ga", "Ga", "Ga", "Ga", "N", "N", "N", "N", "N", "N", "Ga", "Ga", "Ga", "Ga", "Ga", "Ga", "N", "N", "N", "N", "N", "N", "Ga", "Ga", "Ga", "Ga", "Ga", "Ga", "N", "N", "N", "N", "N", "N", "Ga", "Ga", "Ga", "Ga", "Ga", "Ga", "N", "N", "N", "N", "N", "N", "Ga", "Ga", "Ga", "Ga", "Ga", "Ga", "N", "N", "N", "N", "N", "N", "Ga", "Ga", "Ga", "Ga", "Ga", "Ga", "N", "N", "N", "N", "N", "N", "Ga", "Ga", "Ga", "Ga", "Ga", "Ga", "Ni", "Ni", "Ni", "Ni", "Ni", "Ni", "Ni", "Ni", "B", "B", "B", "B", "B", "B", "B", "B", "Ni", "Ni", "Ni", "Ni", "Ni", "Ni", "Ni", "Ni", "B", "B", "B", "B", "B", "B", "B", "B", "Ni", "Ni", "Ni", "Ni", "Ni", "Ni", "Ni", "Ni", "B", "B", "B", "B", "B", "B", "B", "B", "Ni", "Ni", "Ni", "Ni", "Ni", "Ni", "Ni", "Ni", "B", "B", "B", "B", "B", "B", "B", "B", "Ni", "Ni", "Ni", "Ni"], "cartesian_positions_angstrom": [[-2.99, 4.843, -15.515], [-7.77, 3.424, -15.506], [-2.949, 2.108, -15.488], [-7.733, 0.644, -15.48], [-4.36, 0.793, -14.601], [-9.143, 1.955, -14.597], [-4.326, 3.372, -14.542], [-9.106, 4.899, -14.534], [-6.024, 3.372, -13.975], [-1.235, 4.897, -13.974], [-6.107, 0.634, -13.966], [-1.321, 2.115, -13.967], [-2.631, 0.743, -13.464], [-7.414, 2.003, -13.448], [-2.612, 3.605, -13.388], [-7.392, 4.666, -13.383], [-4.735, 4.871, -13.238], [-9.508, 3.394, -13.231], [-4.925, 1.958, -12.893], [-0.14, 0.793, -12.886], [-1.502, 2.404, -12.191], [-6.29, 0.34, -12.188], [-3.26, 5.248, -12.003], [-8.054, 2.984, -11.972], [-1.592, 2.662, -10.736], [-6.37, 0.098, -10.728], [-0.004, 0.062, -10.746], [-4.791, 2.696, -10.746], [-3.174, 5.426, -10.606], [-7.97, 2.847, -10.569], [-1.49, 4.567, -10.106], [-4.832, 4.498, -10.1], [-3.243, 1.827, -10.074], [-8.008, 4.746, -10.072], [-6.327, 1.902, -10.001], [-0.007, 1.796, -9.997], [-1.577, 4.579, -8.133], [-4.8, 4.593, -8.13], [-3.183, 1.829, -8.114], [-7.962, 4.631, -8.109], [0.003, 1.851, -8.064], [-6.384, 1.849, -8.066], [-3.185, 5.502, -7.497], [-4.774, 2.758, -7.456], [-7.97, 2.787, -7.451], [-0.001, 5.52, -7.452], [-1.601, 2.756, -7.451], [-6.372, 0.004, -7.448], [-6.373, 0.0, -5.501], [-7.971, 2.769, -5.502], [-3.187, -0.006, -5.532], [-4.778, 2.761, -5.508], [-0.002, -0.002, -5.505], [-1.598, 2.76, -5.504], [-7.97, 4.606, -4.861], [0.0, 1.843, -4.867], [-4.777, 4.602, -4.867], [-6.376, 1.845, -4.867], [-1.597, 4.601, -4.867], [-3.188, 1.833, -4.869], [-7.971, 4.602, -2.917], [0.0, 1.841, -2.917], [-4.783, 4.602, -2.917], [-6.377, 1.841, -2.917], [-1.594, 4.602, -2.917], [-3.188, 1.841, -2.917], [-6.377, 0.0, -2.277], [-7.971, 2.761, -2.277], [-3.188, 0.0, -2.277], [-4.783, 2.761, -2.277], [0.0, 0.0, -2.277], [-1.594, 2.761, -2.277], [-6.377, 0.0, -0.32], [-7.971, 2.761, -0.32], [-3.188, 0.0, -0.32], [-4.783, 2.761, -0.32], [0.0, 0.0, -0.32], [-1.594, 2.761, -0.32], [-7.971, 4.602, 0.32], [0.0, 1.841, 0.32], [-4.783, 4.602, 0.32], [-6.377, 1.841, 0.32], [-1.594, 4.602, 0.32], [-3.188, 1.841, 0.32], [-7.971, 4.602, 2.277], [0.0, 1.841, 2.277], [-4.783, 4.602, 2.277], [-6.377, 1.841, 2.277], [-1.594, 4.602, 2.277], [-3.188, 1.841, 2.277], [-6.377, 0.0, 2.917], [-7.971, 2.761, 2.917], [-3.188, 0.0, 2.917], [-4.783, 2.761, 2.917], [0.0, 0.0, 2.917], [-1.594, 2.761, 2.917], [-6.381, 0.001, 4.863], [-7.972, 2.764, 4.863], [-3.193, 0.001, 4.863], [-4.786, 2.761, 4.865], [-0.001, -0.0, 4.864], [-1.598, 2.759, 4.862], [-7.972, 4.604, 5.52], [-0.001, 1.843, 5.508], [-4.789, 4.604, 5.512], [-6.382, 1.84, 5.514], [-1.598, 4.602, 5.506], [-3.193, 1.841, 5.517], [-1.601, 4.602, 7.446], [-9.565, 1.846, 7.451], [-4.796, 4.605, 7.457], [-6.387, 1.839, 7.459], [-3.197, 1.841, 7.467], [-7.974, 4.606, 7.469], [-1.591, 2.763, 8.1], [-3.196, 5.51, 8.102], [-0.013, 0.006, 8.096], [-4.802, 2.767, 8.102], [-7.975, 2.762, 8.113], [-6.38, 0.006, 8.129], [-0.031, 0.015, 10.032], [-1.587, 2.767, 10.04], [-4.81, 2.775, 10.048], [-3.201, 5.513, 10.048], [-7.97, 2.761, 10.068], [-6.387, 0.011, 10.086], [-3.196, 1.853, 10.65], [-8.014, 4.621, 10.725], [-1.6, 4.598, 10.758], [-0.003, 1.842, 10.774], [-6.376, 1.853, 10.795], [-4.798, 4.605, 10.811], [-8.027, 3.206, 12.847], [-3.206, 4.52, 12.851], [-8.034, 0.357, 12.902], [-3.254, 1.792, 13.015], [-5.45, 3.191, 13.034], [-5.431, 0.365, 13.058], [-0.701, 4.528, 13.085], [-0.652, 1.784, 13.139], [-6.746, 1.781, 13.565], [-6.752, 4.535, 13.668], [-1.957, 0.388, 13.668], [-1.955, 3.167, 13.703], [-8.5, 1.788, 14.259], [-8.537, 4.522, 14.287], [-3.738, 0.357, 14.289], [-3.75, 3.206, 14.298], [-5.068, 1.784, 15.098], [-5.106, 4.538, 15.184], [-0.301, 0.382, 15.176], [-0.311, 3.17, 15.201], [-7.239, 3.153, 15.273], [-7.238, 0.399, 15.274], [-2.47, 4.543, 15.318], [-2.456, 1.778, 15.325], [-8.633, 1.777, 16.111], [-8.625, 4.538, 16.128], [-3.854, 3.159, 16.134], [-3.857, 0.401, 16.13], [-0.805, 1.773, 16.681], [-0.809, 4.545, 16.684], [-5.597, 3.143, 16.661], [-5.593, 0.414, 16.664], [-6.991, 1.776, 17.439], [-6.988, 4.539, 17.438], [-2.211, 3.16, 17.464], [-2.209, 0.4, 17.463], [-4.363, 1.78, 17.7], [-4.37, 4.538, 17.704], [-9.134, 3.16, 17.695], [-9.132, 0.398, 17.694], [-0.982, 1.778, 18.502], [-0.986, 4.542, 18.5], [-5.769, 3.154, 18.487], [-5.766, 0.402, 18.491], [-2.712, 1.78, 19.025], [-2.718, 4.538, 19.023], [-7.498, 3.161, 19.015], [-7.493, 0.398, 19.017], [-8.908, 1.784, 19.827], [-8.912, 4.544, 19.83], [-4.13, 3.155, 19.838], [-4.123, 0.394, 19.833], [-6.272, 1.78, 20.062], [-6.272, 4.534, 20.048], [-1.487, 3.164, 20.057], [-1.487, 0.398, 20.069], [-2.894, 1.774, 20.835], [-2.888, 4.526, 20.84], [-7.668, 3.174, 20.835], [-7.673, 0.403, 20.83], [-4.63, 1.751, 21.399], [-4.63, 4.542, 21.41], [-9.415, 3.157, 21.404], [-9.41, 0.426, 21.396], [-1.248, 1.798, 22.219], [-1.219, 4.526, 22.224], [-5.999, 3.176, 22.223], [-6.03, 0.377, 22.217]]}}, {"contact_face": "(021)", "contact_strains_percent": [3.8, -1.2], "area_angstrom2": 70.4, "formula": "B57Ga72N72Ni61", "electron_barrier_eV": 0.95, "hole_barrier_eV": 2.2, "interface_energy_J_per_m2": 1.51, "rough_electron_barrier_at_the_opposite_face_eV": 0.58, "k_mesh": [4, 2, 1], "largest_force_eV_per_angstrom": 0.092, "relaxation_settled": true, "thickest_mixed_layer_angstrom": 0.0, "contact_atoms": 118, "contact_atoms_over_3.6_angstrom_from_the_semiconductors": 77, "structure_from_the_learned_potential": {"lattice_angstrom": [[-6.377, 0.0, 0.0], [3.188, -11.045, 0.0], [1.168, -2.764, 37.463]], "species": ["Ni", "Ni", "Ni", "Ni", "Ni", "Ni", "Ni", "Ni", "Ni", "Ni", "B", "B", "B", "B", "B", "B", "B", "B", "B", "B", "Ni", "Ni", "Ni", "Ni", "Ni", "Ni", "Ni", "Ni", "Ni", "Ni", "B", "B", "B", "Ni", "B", "B", "N", "N", "N", "N", "N", "N", "N", "N", "Ga", "Ga", "Ga", "Ga", "Ga", "Ga", "Ga", "Ga", "N", "N", "N", "N", "N", "N", "N", "N", "Ga", "Ga", "Ga", "Ga", "Ga", "Ga", "Ga", "Ga", "N", "N", "N", "N", "N", "N", "N", "N", "Ga", "Ga", "Ga", "Ga", "Ga", "Ga", "Ga", "Ga", "N", "N", "N", "N", "N", "N", "N", "N", "Ga", "Ga", "Ga", "Ga", "Ga", "Ga", "Ga", "Ga", "N", "N", "N", "N", "N", "N", "N", "N", "Ga", "Ga", "Ga", "Ga", "Ga", "Ga", "Ga", "Ga", "N", "N", "N", "N", "N", "N", "N", "N", "Ga", "Ga", "Ga", "Ga", "Ga", "Ga", "Ga", "Ga", "N", "N", "N", "N", "N", "N", "N", "N", "Ga", "Ga", "Ga", "Ga", "Ga", "Ga", "Ga", "Ga", "Ga", "N", "N", "N", "N", "N", "N", "N", "Ga", "N", "Ga", "Ga", "Ga", "Ga", "Ga", "Ga", "Ga", "N", "N", "N", "N", "N", "N", "N", "N", "Ga", "Ga", "Ga", "Ga", "Ga", "Ga", "Ga", "B", "B", "Ni", "Ni", "Ni", "Ni", "Ni", "Ni", "Ni", "Ni", "Ni", "Ni", "B", "B", "B", "B", "B", "B", "B", "B", "B", "B", "Ni", "Ni", "Ni", "Ni", "Ni", "Ni", "Ni", "Ni", "Ni", "Ni", "B", "B", "B", "B", "B", "B", "B", "B", "B", "B", "Ni", "Ni", "Ni", "Ni", "Ni", "Ni", "Ni", "Ni", "Ni", "Ni", "B", "B", "B", "B", "B", "B", "B", "B", "B", "B", "Ni", "Ni", "Ni", "Ni", "Ni", "Ni", "Ni", "Ni", "Ni", "Ni", "B", "B", "B", "B", "B", "B", "B", "B", "B", "B"], "cartesian_positions_angstrom": [[-3.159, -9.452, -15.594], [1.29, -7.219, -15.612], [-0.612, -5.0, -15.576], [-4.415, -0.642, -15.411], [-2.533, -2.808, -15.401], [-1.234, -7.577, -15.5], [-3.128, -5.404, -15.476], [-0.627, -0.979, -15.377], [-5.056, -3.186, -15.399], [0.648, -9.798, -15.392], [-3.191, -7.517, -14.69], [1.279, -5.24, -14.621], [-1.279, -9.751, -14.539], [-0.655, -2.998, -14.505], [-2.57, -0.917, -14.332], [-0.003, -6.395, -14.073], [-1.813, -4.312, -13.923], [-2.578, -10.848, -13.896], [1.847, -8.642, -13.922], [-3.821, -2.098, -13.654], [-0.118, -8.452, -13.443], [-5.789, -1.753, -13.394], [1.864, -10.61, -13.405], [-1.965, -6.331, -13.431], [-3.723, -4.193, -13.404], [-4.326, -6.636, -13.348], [0.17, -4.278, -13.258], [-2.608, -8.869, -13.273], [-1.89, -2.484, -12.933], [-3.891, -0.018, -12.939], [-6.12, -0.022, -12.198], [-4.741, -2.946, -12.178], [1.458, -8.194, -12.145], [0.032, -6.521, -12.11], [-3.237, -5.596, -12.02], [-1.394, -7.927, -11.979], [-1.611, -2.738, -10.844], [-0.042, -11.036, -10.851], [-6.327, -0.005, -10.771], [-4.755, -2.79, -10.737], [1.604, -8.315, -10.699], [-3.174, -5.531, -10.606], [-1.595, -8.231, -10.588], [0.01, -5.504, -10.523], [-1.653, -0.928, -10.208], [-0.056, -3.64, -10.119], [-4.713, -0.931, -10.083], [-3.12, -3.63, -10.064], [0.001, -9.301, -10.056], [-3.18, -9.226, -10.042], [1.581, -6.43, -9.95], [-1.56, -6.382, -9.899], [-1.595, -0.907, -8.203], [-4.778, -0.927, -8.144], [-0.003, -3.659, -8.139], [-3.182, -3.678, -8.121], [-3.186, -9.215, -8.12], [0.005, -9.21, -8.117], [1.61, -6.455, -8.042], [-1.601, -6.439, -8.003], [-1.588, -2.735, -7.483], [-0.008, -0.022, -7.485], [-3.176, -0.014, -7.476], [-4.786, -2.76, -7.471], [0.009, -5.489, -7.434], [-1.589, -8.301, -7.434], [1.596, -8.302, -7.43], [-3.19, -5.5, -7.404], [-1.593, -8.293, -5.502], [-3.189, -5.513, -5.482], [-4.782, -2.759, -5.526], [1.596, -8.291, -5.501], [0.005, -5.513, -5.499], [-1.593, -2.753, -5.532], [0.003, -11.05, -5.531], [-0.001, -0.006, -5.538], [-3.186, -9.215, -4.86], [1.594, -6.442, -4.855], [0.0, -3.671, -4.863], [0.001, -9.214, -4.859], [-1.59, -6.442, -4.859], [-3.185, -3.667, -4.861], [-4.782, -0.92, -4.871], [-1.592, -0.92, -4.866], [-3.188, -9.204, -2.917], [1.594, -6.443, -2.917], [0.0, -3.682, -2.917], [0.0, -9.204, -2.917], [-1.594, -6.443, -2.917], [-3.188, -3.682, -2.917], [-4.783, -0.92, -2.917], [-1.594, -0.92, -2.917], [-1.594, -8.284, -2.277], [-3.188, -5.522, -2.277], [-4.783, -2.761, -2.277], [1.594, -8.284, -2.277], [0.0, -5.522, -2.277], [-1.594, -2.761, -2.277], [0.0, -11.045, -2.277], [0.0, 0.0, -2.277], [-1.594, -8.284, -0.32], [-3.188, -5.522, -0.32], [-4.783, -2.761, -0.32], [1.594, -8.284, -0.32], [0.0, -5.522, -0.32], [-1.594, -2.761, -0.32], [0.0, -11.045, -0.32], [0.0, 0.0, -0.32], [-3.188, -9.204, 0.32], [1.594, -6.443, 0.32], [0.0, -3.682, 0.32], [0.0, -9.204, 0.32], [-1.594, -6.443, 0.32], [-3.188, -3.682, 0.32], [-4.783, -0.92, 0.32], [-1.594, -0.92, 0.32], [-3.188, -9.204, 2.277], [1.594, -6.443, 2.277], [0.0, -3.682, 2.277], [0.0, -9.204, 2.277], [-1.594, -6.443, 2.277], [-3.188, -3.682, 2.277], [-4.783, -0.92, 2.277], [-1.594, -0.92, 2.277], [-1.594, -8.284, 2.917], [-3.188, -5.522, 2.917], [-4.783, -2.761, 2.917], [1.594, -8.284, 2.917], [0.0, -5.522, 2.917], [-1.594, -2.761, 2.917], [0.0, -11.045, 2.917], [0.0, 0.0, 2.917], [-1.584, -8.292, 4.889], [-3.196, -5.526, 4.87], [-4.79, -2.758, 4.871], [1.6, -8.285, 4.884], [0.003, -5.525, 4.872], [-1.6, -2.758, 4.87], [-0.002, -11.04, 4.884], [-0.005, -0.004, 4.884], [-3.185, -9.209, 5.502], [1.593, -6.444, 5.508], [-0.008, -3.682, 5.494], [0.017, -9.205, 5.522], [-1.596, -6.437, 5.487], [-3.194, -3.68, 5.488], [-4.782, -0.923, 5.502], [-1.603, -0.923, 5.511], [1.656, -8.269, 8.107], [-1.606, -6.432, 7.434], [-3.173, -9.216, 7.477], [-3.208, -3.678, 7.433], [-0.023, -3.688, 7.445], [1.591, -6.451, 7.485], [-4.783, -0.924, 7.47], [-1.619, -0.92, 7.483], [-3.212, -0.007, 8.108], [0.044, -9.198, 7.526], [-1.584, -8.258, 8.041], [-4.804, -2.781, 8.073], [-1.619, -2.775, 8.083], [-3.192, -5.501, 8.077], [-0.019, -5.523, 8.08], [-0.007, -0.023, 8.079], [-0.004, -8.973, 10.683], [-1.584, -8.229, 9.967], [-4.849, -2.879, 10.0], [-0.018, -0.078, 10.013], [-1.653, -2.774, 10.032], [-3.195, -5.47, 10.011], [-0.068, -5.554, 10.029], [-3.169, 0.086, 10.119], [1.697, -8.203, 10.235], [-1.665, -6.41, 10.755], [-3.233, -3.671, 10.768], [-0.102, -3.76, 10.778], [-1.556, -1.002, 10.781], [-5.163, -1.273, 10.897], [-2.771, -9.468, 10.836], [1.58, -6.164, 10.816], [-0.297, -11.0, 11.549], [2.098, -8.188, 11.674], [-0.826, -9.293, 12.906], [-4.748, -4.674, 12.92], [-0.202, -2.436, 12.916], [-2.944, -6.929, 12.871], [1.062, -11.327, 13.005], [-0.969, -5.178, 13.086], [-2.835, -2.996, 13.154], [-4.627, -0.746, 13.08], [-3.487, -9.46, 13.085], [0.977, -7.364, 13.113], [-0.982, -7.15, 13.534], [-2.84, -4.913, 13.651], [-4.711, -2.714, 13.697], [-0.215, -0.485, 13.677], [1.025, -9.332, 13.786], [-2.177, -8.328, 14.224], [0.318, -3.912, 14.244], [-1.537, -1.747, 14.285], [-4.148, -6.081, 14.27], [-0.24, -10.564, 14.379], [-1.595, -3.794, 15.141], [-2.214, -10.405, 15.071], [-4.148, -8.197, 15.147], [-3.503, -1.588, 15.151], [0.299, -5.97, 15.108], [-0.322, -8.542, 15.247], [-6.041, -1.956, 15.288], [-4.164, -4.151, 15.297], [1.644, -10.808, 15.298], [-2.255, -6.366, 15.238], [-2.282, -8.444, 16.037], [0.257, -4.039, 16.062], [-1.636, -1.855, 16.079], [-4.211, -6.232, 16.055], [-0.365, -10.682, 16.112], [-3.559, -9.643, 16.568], [0.874, -7.416, 16.563], [-4.852, -0.818, 16.587], [-1.041, -5.231, 16.577], [-2.941, -3.032, 16.597], [-1.099, -7.3, 17.347], [-3.012, -5.108, 17.376], [0.83, -9.527, 17.354], [-4.926, -2.912, 17.386], [-0.448, -0.716, 17.373], [-2.987, -1.1, 17.566], [-1.714, -9.9, 17.524], [-1.084, -3.299, 17.575], [-3.636, -7.676, 17.539], [0.824, -5.475, 17.552], [-3.694, -9.803, 18.327], [0.76, -7.569, 18.329], [-4.979, -0.986, 18.35], [-1.156, -5.368, 18.355], [-3.066, -3.187, 18.371], [1.392, -10.985, 18.828], [-0.521, -8.753, 18.807], [0.11, -2.166, 18.869], [-2.441, -6.545, 18.846], [-4.351, -4.361, 18.873], [-2.503, -8.644, 19.596], [-4.427, -6.429, 19.634], [-0.591, -10.894, 19.606], [0.033, -4.247, 19.672], [-1.876, -2.07, 19.674], [-4.408, -2.452, 19.852], [-3.138, -11.261, 19.796], [-2.496, -4.629, 19.892], [1.337, -9.016, 19.779], [-0.59, -6.798, 19.829], [1.265, -11.155, 20.584], [-0.638, -8.913, 20.555], [-0.033, -2.322, 20.639], [-2.548, -6.686, 20.619], [-4.472, -4.502, 20.653], [-3.219, -1.303, 21.131], [-1.936, -10.121, 21.037], [-1.322, -3.504, 21.243], [-3.843, -7.882, 21.073], [0.596, -5.679, 21.158]]}, "structure_relaxed_in_r2scan": {"lattice_angstrom": [[-6.377, 0.0, 0.0], [3.188, -11.045, 0.0], [1.186, -2.759, 37.451]], "species": ["Ni", "Ni", "Ni", "Ni", "Ni", "Ni", "Ni", "Ni", "Ni", "Ni", "B", "B", "B", "B", "B", "B", "B", "B", "B", "B", "Ni", "Ni", "Ni", "Ni", "Ni", "Ni", "Ni", "Ni", "Ni", "Ni", "B", "B", "B", "Ni", "B", "B", "N", "N", "N", "N", "N", "N", "N", "N", "Ga", "Ga", "Ga", "Ga", "Ga", "Ga", "Ga", "Ga", "N", "N", "N", "N", "N", "N", "N", "N", "Ga", "Ga", "Ga", "Ga", "Ga", "Ga", "Ga", "Ga", "N", "N", "N", "N", "N", "N", "N", "N", "Ga", "Ga", "Ga", "Ga", "Ga", "Ga", "Ga", "Ga", "N", "N", "N", "N", "N", "N", "N", "N", "Ga", "Ga", "Ga", "Ga", "Ga", "Ga", "Ga", "Ga", "N", "N", "N", "N", "N", "N", "N", "N", "Ga", "Ga", "Ga", "Ga", "Ga", "Ga", "Ga", "Ga", "N", "N", "N", "N", "N", "N", "N", "N", "Ga", "Ga", "Ga", "Ga", "Ga", "Ga", "Ga", "Ga", "N", "N", "N", "N", "N", "N", "N", "N", "Ga", "Ga", "Ga", "Ga", "Ga", "Ga", "Ga", "Ga", "Ga", "N", "N", "N", "N", "N", "N", "N", "Ga", "N", "Ga", "Ga", "Ga", "Ga", "Ga", "Ga", "Ga", "N", "N", "N", "N", "N", "N", "N", "N", "Ga", "Ga", "Ga", "Ga", "Ga", "Ga", "Ga", "B", "B", "Ni", "Ni", "Ni", "Ni", "Ni", "Ni", "Ni", "Ni", "Ni", "Ni", "B", "B", "B", "B", "B", "B", "B", "B", "B", "B", "Ni", "Ni", "Ni", "Ni", "Ni", "Ni", "Ni", "Ni", "Ni", "Ni", "B", "B", "B", "B", "B", "B", "B", "B", "B", "B", "Ni", "Ni", "Ni", "Ni", "Ni", "Ni", "Ni", "Ni", "Ni", "Ni", "B", "B", "B", "B", "B", "B", "B", "B", "B", "B", "Ni", "Ni", "Ni", "Ni", "Ni", "Ni", "Ni", "Ni", "Ni", "Ni", "B", "B", "B", "B", "B", "B", "B", "B", "B", "B"], "cartesian_positions_angstrom": [[-3.148, -9.5, -15.561], [1.295, -7.265, -15.574], [-0.619, -5.023, -15.567], [-4.398, -0.7, -15.382], [-2.532, -2.861, -15.391], [-1.218, -7.593, -15.48], [-3.124, -5.452, -15.464], [-0.596, -1.01, -15.397], [-5.044, -3.212, -15.398], [0.661, -9.815, -15.378], [-3.197, -7.568, -14.669], [1.286, -5.272, -14.61], [-1.252, -9.764, -14.532], [-0.659, -3.007, -14.512], [-2.553, -0.977, -14.312], [-0.003, -6.41, -14.094], [-1.785, -4.349, -13.89], [-2.547, -10.859, -13.924], [1.865, -8.662, -13.888], [-3.804, -2.108, -13.622], [-0.097, -8.49, -13.414], [-5.81, -1.741, -13.391], [1.902, -10.669, -13.449], [-1.982, -6.366, -13.432], [-3.722, -4.223, -13.397], [-4.309, -6.649, -13.312], [0.224, -4.232, -13.264], [-2.583, -8.907, -13.243], [-1.859, -2.545, -12.915], [-3.911, 0.004, -12.908], [-6.117, 0.003, -12.209], [-4.739, -2.913, -12.212], [1.382, -8.055, -12.079], [0.006, -6.442, -12.16], [-3.204, -5.603, -12.033], [-1.39, -7.893, -11.982], [-1.618, -2.73, -10.814], [-0.056, -11.034, -10.831], [-6.327, 0.005, -10.77], [-4.76, -2.791, -10.749], [1.595, -8.308, -10.659], [-3.173, -5.526, -10.604], [-1.598, -8.223, -10.581], [0.005, -5.519, -10.476], [-1.656, -0.919, -10.221], [-0.058, -3.648, -10.14], [-4.727, -0.938, -10.09], [-3.132, -3.628, -10.07], [-0.014, -9.291, -10.058], [-3.18, -9.215, -10.052], [1.583, -6.416, -9.946], [-1.569, -6.383, -9.892], [-1.598, -0.903, -8.194], [-4.782, -0.928, -8.137], [-0.005, -3.659, -8.134], [-3.187, -3.679, -8.112], [-3.188, -9.213, -8.115], [-0.002, -9.209, -8.106], [1.611, -6.454, -8.025], [-1.607, -6.442, -7.987], [-1.589, -2.735, -7.495], [-0.01, -0.02, -7.492], [-3.181, -0.015, -7.484], [-4.791, -2.762, -7.477], [0.006, -5.489, -7.447], [-1.594, -8.301, -7.435], [1.594, -8.302, -7.438], [-3.192, -5.499, -7.403], [-1.595, -8.291, -5.494], [-3.19, -5.51, -5.472], [-4.783, -2.757, -5.52], [1.594, -8.29, -5.497], [0.003, -5.511, -5.497], [-1.595, -2.751, -5.53], [0.001, -11.049, -5.527], [-0.002, -0.003, -5.532], [-3.189, -9.213, -4.864], [1.591, -6.44, -4.861], [-0.002, -3.67, -4.87], [0.0, -9.213, -4.864], [-1.591, -6.44, -4.865], [-3.187, -3.665, -4.865], [-4.784, -0.92, -4.876], [-1.594, -0.919, -4.873], [-3.188, -9.204, -2.917], [1.594, -6.443, -2.917], [0.0, -3.682, -2.917], [0.0, -9.204, -2.917], [-1.594, -6.443, -2.917], [-3.188, -3.682, -2.917], [-4.783, -0.92, -2.917], [-1.594, -0.92, -2.917], [-1.594, -8.284, -2.277], [-3.188, -5.522, -2.277], [-4.783, -2.761, -2.277], [1.594, -8.284, -2.277], [0.0, -5.522, -2.277], [-1.594, -2.761, -2.277], [0.0, -11.045, -2.277], [0.0, 0.0, -2.277], [-1.594, -8.284, -0.32], [-3.188, -5.522, -0.32], [-4.783, -2.761, -0.32], [1.594, -8.284, -0.32], [0.0, -5.522, -0.32], [-1.594, -2.761, -0.32], [0.0, -11.045, -0.32], [0.0, 0.0, -0.32], [-3.188, -9.204, 0.32], [1.594, -6.443, 0.32], [0.0, -3.682, 0.32], [0.0, -9.204, 0.32], [-1.594, -6.443, 0.32], [-3.188, -3.682, 0.32], [-4.783, -0.92, 0.32], [-1.594, -0.92, 0.32], [-3.188, -9.204, 2.277], [1.594, -6.443, 2.277], [0.0, -3.682, 2.277], [0.0, -9.204, 2.277], [-1.594, -6.443, 2.277], [-3.188, -3.682, 2.277], [-4.783, -0.92, 2.277], [-1.594, -0.92, 2.277], [-1.594, -8.284, 2.917], [-3.188, -5.522, 2.917], [-4.783, -2.761, 2.917], [1.594, -8.284, 2.917], [0.0, -5.522, 2.917], [-1.594, -2.761, 2.917], [0.0, -11.045, 2.917], [0.0, 0.0, 2.917], [-1.585, -8.285, 4.881], [-3.198, -5.519, 4.863], [-4.792, -2.75, 4.864], [1.6, -8.278, 4.875], [0.002, -5.519, 4.865], [-1.601, -2.749, 4.863], [-0.001, -11.031, 4.876], [-0.004, 0.004, 4.878], [-3.187, -9.201, 5.511], [1.59, -6.44, 5.518], [-0.011, -3.676, 5.499], [0.017, -9.196, 5.531], [-1.599, -6.43, 5.493], [-3.196, -3.673, 5.491], [-4.78, -0.914, 5.508], [-1.603, -0.914, 5.518], [1.655, -8.263, 8.142], [-1.612, -6.421, 7.429], [-3.174, -9.206, 7.475], [-3.207, -3.668, 7.424], [-0.027, -3.678, 7.44], [1.585, -6.445, 7.482], [-4.776, -0.914, 7.465], [-1.617, -0.906, 7.478], [-3.207, 0.013, 8.125], [0.043, -9.184, 7.514], [-1.585, -8.248, 8.061], [-4.803, -2.774, 8.079], [-1.623, -2.763, 8.094], [-3.198, -5.491, 8.089], [-0.026, -5.515, 8.095], [-0.001, -0.013, 8.093], [-0.01, -8.874, 10.752], [-1.593, -8.202, 9.97], [-4.852, -2.881, 9.989], [0.004, -0.074, 10.011], [-1.661, -2.754, 10.03], [-3.21, -5.443, 10.004], [-0.09, -5.54, 10.034], [-3.165, 0.117, 10.11], [1.691, -8.173, 10.194], [-1.701, -6.389, 10.802], [-3.241, -3.654, 10.811], [-0.116, -3.747, 10.798], [-1.543, -0.979, 10.793], [-5.17, -1.293, 10.922], [-2.676, -9.508, 10.908], [1.566, -6.118, 10.846], [-0.281, -10.967, 11.521], [2.102, -8.188, 11.61], [-0.801, -9.332, 12.89], [-4.741, -4.64, 12.886], [-0.191, -2.406, 12.886], [-2.973, -6.911, 12.847], [1.064, -11.324, 12.988], [-0.958, -5.198, 13.082], [-2.822, -2.99, 13.141], [-4.637, -0.716, 13.084], [-3.493, -9.454, 13.08], [0.97, -7.38, 13.065], [-1.003, -7.197, 13.49], [-2.846, -4.93, 13.622], [-4.707, -2.706, 13.667], [-0.222, -0.477, 13.683], [1.024, -9.357, 13.798], [-2.18, -8.34, 14.22], [0.302, -3.921, 14.225], [-1.532, -1.742, 14.291], [-4.164, -6.094, 14.26], [-0.234, -10.577, 14.392], [-1.62, -3.831, 15.134], [-2.23, -10.42, 15.089], [-4.172, -8.212, 15.142], [-3.506, -1.61, 15.142], [0.285, -6.005, 15.099], [-0.327, -8.554, 15.231], [-6.031, -1.96, 15.246], [-4.172, -4.159, 15.255], [1.644, -10.815, 15.294], [-2.254, -6.384, 15.208], [-2.294, -8.471, 16.025], [0.241, -4.061, 16.036], [-1.638, -1.886, 16.064], [-4.226, -6.254, 16.037], [-0.374, -10.714, 16.109], [-3.558, -9.658, 16.576], [0.87, -7.431, 16.556], [-4.846, -0.84, 16.591], [-1.041, -5.246, 16.561], [-2.941, -3.051, 16.583], [-1.105, -7.334, 17.34], [-3.016, -5.138, 17.348], [0.819, -9.558, 17.352], [-4.928, -2.937, 17.36], [-0.448, -0.746, 17.354], [-2.971, -1.119, 17.569], [-1.704, -9.919, 17.541], [-1.072, -3.309, 17.561], [-3.633, -7.688, 17.529], [0.831, -5.486, 17.539], [-3.691, -9.832, 18.326], [0.762, -7.595, 18.321], [-4.976, -1.013, 18.346], [-1.152, -5.388, 18.341], [-3.06, -3.209, 18.354], [1.413, -11.012, 18.829], [-0.509, -8.768, 18.812], [0.128, -2.189, 18.865], [-2.426, -6.562, 18.839], [-4.331, -4.38, 18.861], [-2.499, -8.68, 19.598], [-4.418, -6.459, 19.622], [-0.578, -10.934, 19.614], [0.046, -4.268, 19.653], [-1.859, -2.097, 19.668], [-4.376, -2.471, 19.851], [-3.111, -11.285, 19.818], [-2.469, -4.642, 19.876], [1.359, -9.034, 19.788], [-0.565, -6.806, 19.813], [1.286, -11.181, 20.586], [-0.623, -8.945, 20.553], [-0.014, -2.343, 20.636], [-2.533, -6.716, 20.608], [-4.451, -4.529, 20.638], [-3.186, -1.317, 21.139], [-1.903, -10.147, 21.044], [-1.286, -3.519, 21.251], [-3.813, -7.895, 21.077], [0.625, -5.696, 21.152]]}}, {"contact_face": "(021)", "contact_strains_percent": [-0.7, -3.1], "area_angstrom2": 52.8, "formula": "B38Ga54N54Ni40", "electron_barrier_eV": 1.07, "hole_barrier_eV": 2.08, "interface_energy_J_per_m2": 1.54, "rough_electron_barrier_at_the_opposite_face_eV": 0.6, "k_mesh": [4, 4, 1], "largest_force_eV_per_angstrom": 0.11, "relaxation_settled": true, "thickest_mixed_layer_angstrom": 0.0, "contact_atoms": 78, "contact_atoms_over_3.6_angstrom_from_the_semiconductors": 48, "structure_from_the_learned_potential": {"lattice_angstrom": [[-6.377, 0.0, 0.0], [1.594, -8.284, 0.0], [0.971, -3.733, 35.395]], "species": ["Ni", "Ni", "Ni", "Ni", "B", "B", "B", "B", "B", "B", "B", "B", "Ni", "Ni", "Ni", "Ni", "Ni", "Ni", "Ni", "Ni", "B", "B", "B", "B", "N", "N", "N", "N", "N", "N", "Ga", "Ga", "Ga", "Ga", "Ga", "Ga", "N", "N", "N", "N", "N", "N", "Ga", "Ga", "Ga", "Ga", "Ga", "Ga", "N", "N", "N", "N", "N", "N", "Ga", "Ga", "Ga", "Ga", "Ga", "Ga", "N", "N", "N", "N", "N", "N", "Ga", "Ga", "Ga", "Ga", "Ga", "Ga", "N", "N", "N", "N", "N", "N", "Ga", "Ga", "Ga", "Ga", "Ga", "Ga", "N", "N", "N", "N", "N", "N", "Ga", "Ga", "Ga", "Ga", "Ga", "Ga", "N", "N", "N", "N", "N", "N", "Ga", "Ga", "Ga", "Ga", "Ga", "Ga", "Ga", "N", "N", "Ga", "N", "N", "N", "N", "Ga", "Ga", "Ga", "Ga", "Ga", "N", "N", "N", "N", "N", "N", "Ga", "Ga", "Ga", "Ga", "Ga", "B", "B", "Ni", "Ni", "Ni", "Ni", "Ni", "Ni", "Ni", "Ni", "B", "B", "B", "B", "B", "B", "B", "B", "Ni", "Ni", "Ni", "Ni", "Ni", "Ni", "Ni", "Ni", "B", "B", "B", "B", "B", "B", "B", "B", "Ni", "Ni", "Ni", "Ni", "Ni", "Ni", "Ni", "Ni", "B", "B", "B", "B", "B", "B", "B", "B", "Ni", "Ni", "Ni", "Ni"], "cartesian_positions_angstrom": [[-3.39, -5.982, -15.472], [-1.38, -8.051, -15.41], [-0.951, -1.877, -15.379], [-5.352, -3.908, -15.362], [-1.408, -6.12, -14.636], [-3.41, -4.017, -14.534], [-0.974, 0.004, -14.54], [-5.356, -1.949, -14.335], [-4.602, -7.09, -13.989], [-2.12, -2.937, -13.901], [-0.118, -5.047, -13.924], [-4.163, -0.816, -13.598], [-4.566, -5.247, -13.361], [-2.194, -1.088, -13.349], [-2.724, -7.091, -13.345], [-0.172, -3.182, -13.279], [-0.225, -6.974, -13.263], [-2.018, -4.779, -13.19], [-6.106, -0.516, -12.909], [-3.988, -2.792, -12.873], [0.061, -5.24, -12.162], [-1.814, -2.778, -12.141], [-1.583, -8.169, -12.105], [-3.241, -5.672, -11.944], [-6.366, -0.053, -10.792], [-4.722, -2.747, -10.78], [0.008, -5.461, -10.726], [-1.632, -2.772, -10.699], [-1.585, -8.248, -10.669], [-3.206, -5.561, -10.547], [-4.813, -0.951, -10.097], [-1.546, -0.902, -10.081], [0.073, -3.592, -10.085], [-4.825, -6.564, -10.062], [-3.251, -3.649, -9.994], [-1.556, -6.422, -9.987], [-1.593, -0.926, -8.131], [0.008, -3.666, -8.136], [-4.776, -0.915, -8.126], [-4.8, -6.455, -8.12], [-1.576, -6.437, -8.082], [-3.186, -3.687, -8.076], [0.002, -0.011, -7.457], [-3.184, -0.012, -7.456], [-4.782, -2.744, -7.446], [-1.586, -2.759, -7.454], [-3.199, -5.532, -7.451], [0.014, -5.502, -7.445], [-3.19, -5.527, -5.514], [-4.783, -2.758, -5.51], [0.004, -5.516, -5.512], [-1.591, -2.761, -5.516], [-3.185, -0.001, -5.517], [0.0, -0.002, -5.516], [-4.782, -6.445, -4.861], [0.002, -3.677, -4.858], [-1.592, -6.443, -4.865], [-3.187, -3.682, -4.865], [-4.781, -0.917, -4.861], [-1.593, -0.921, -4.862], [-4.783, -6.443, -2.917], [0.0, -3.682, -2.917], [-1.594, -6.443, -2.917], [-3.188, -3.682, -2.917], [-4.783, -0.92, -2.917], [-1.594, -0.92, -2.917], [-3.188, -5.522, -2.277], [-4.783, -2.761, -2.277], [0.0, -5.522, -2.277], [-1.594, -2.761, -2.277], [-3.188, 0.0, -2.277], [0.0, 0.0, -2.277], [-3.188, -5.522, -0.32], [-4.783, -2.761, -0.32], [0.0, -5.522, -0.32], [-1.594, -2.761, -0.32], [-3.188, 0.0, -0.32], [0.0, 0.0, -0.32], [-4.783, -6.443, 0.32], [0.0, -3.682, 0.32], [-1.594, -6.443, 0.32], [-3.188, -3.682, 0.32], [-4.783, -0.92, 0.32], [-1.594, -0.92, 0.32], [-4.783, -6.443, 2.277], [0.0, -3.682, 2.277], [-1.594, -6.443, 2.277], [-3.188, -3.682, 2.277], [-4.783, -0.92, 2.277], [-1.594, -0.92, 2.277], [-3.188, -5.522, 2.917], [-4.783, -2.761, 2.917], [0.0, -5.522, 2.917], [-1.594, -2.761, 2.917], [-3.188, 0.0, 2.917], [0.0, 0.0, 2.917], [-3.189, -5.529, 4.885], [-4.788, -2.765, 4.888], [-0.002, -5.515, 4.887], [-1.592, -2.763, 4.885], [-3.181, 0.001, 4.877], [-0.009, -0.0, 4.88], [-4.789, -6.445, 5.495], [-0.005, -3.68, 5.515], [-1.59, -6.446, 5.499], [-3.186, -3.685, 5.486], [-4.781, -0.911, 5.48], [-1.597, -0.925, 5.508], [-1.633, -2.762, 8.092], [-3.185, -3.689, 7.454], [-4.777, -0.9, 7.428], [0.001, -5.535, 8.072], [-1.582, -6.441, 7.475], [-1.602, -0.938, 7.49], [-4.798, -6.449, 7.47], [-0.013, -3.677, 7.536], [-4.755, -2.724, 8.034], [-6.37, -0.018, 8.076], [-3.192, -5.531, 8.052], [-1.602, -8.282, 8.1], [0.102, -3.554, 10.517], [-6.354, -0.04, 10.009], [-4.714, -2.692, 9.962], [-3.216, -5.556, 9.978], [-1.606, -8.265, 10.04], [0.001, -5.506, 10.217], [-1.65, -2.79, 10.226], [-4.695, -6.565, 10.714], [-1.59, -0.731, 10.799], [-1.706, -6.468, 10.794], [-4.753, -0.909, 10.839], [-3.405, -3.841, 10.804], [0.138, -5.388, 11.874], [-1.688, -2.888, 11.822], [-4.244, -5.466, 12.885], [0.159, -3.466, 12.87], [-2.2, -7.545, 12.949], [-1.706, -1.312, 13.043], [0.365, -7.136, 13.007], [-1.632, -5.102, 12.996], [-3.52, -3.034, 13.086], [-5.51, -0.991, 13.15], [-4.105, -7.365, 13.658], [0.292, -5.286, 13.777], [-3.663, -1.14, 13.732], [-1.654, -3.218, 13.771], [-2.854, -6.192, 14.285], [-4.796, -4.113, 14.338], [-0.851, -8.23, 14.328], [-0.361, -2.072, 14.38], [1.131, -8.401, 15.138], [-0.858, -6.334, 15.177], [-4.774, -2.221, 15.201], [-2.811, -4.298, 15.169], [-0.294, -3.919, 15.347], [-4.692, -5.979, 15.35], [-2.285, -1.84, 15.373], [-2.72, -8.034, 15.36], [-2.723, -6.124, 16.149], [-0.734, -8.176, 16.148], [-4.686, -4.066, 16.161], [-0.298, -1.976, 16.162], [-1.479, -4.977, 16.704], [0.515, -7.037, 16.693], [-3.447, -2.915, 16.702], [-5.461, -0.819, 16.688], [-3.88, -7.164, 17.507], [-3.476, -0.958, 17.477], [0.516, -5.11, 17.501], [-1.462, -3.048, 17.489], [-5.317, -2.682, 17.707], [-3.34, -4.747, 17.73], [-0.954, -0.594, 17.67], [-1.357, -6.797, 17.713], [-1.363, -4.888, 18.517], [0.648, -6.944, 18.502], [-3.352, -2.826, 18.494], [-5.354, -0.719, 18.479], [-0.102, -3.756, 19.044], [-4.486, -5.795, 19.119], [-2.114, -1.66, 18.99], [-2.528, -7.833, 19.048], [-2.554, -5.908, 19.938], [-0.543, -8.017, 19.803], [-4.495, -3.89, 19.924], [-0.13, -1.812, 19.791]]}, "structure_relaxed_in_r2scan": {"lattice_angstrom": [[-6.377, 0.0, 0.0], [1.594, -8.284, 0.0], [0.984, -3.81, 35.478]], "species": ["Ni", "Ni", "Ni", "Ni", "B", "B", "B", "B", "B", "B", "B", "B", "Ni", "Ni", "Ni", "Ni", "Ni", "Ni", "Ni", "Ni", "B", "B", "B", "B", "N", "N", "N", "N", "N", "N", "Ga", "Ga", "Ga", "Ga", "Ga", "Ga", "N", "N", "N", "N", "N", "N", "Ga", "Ga", "Ga", "Ga", "Ga", "Ga", "N", "N", "N", "N", "N", "N", "Ga", "Ga", "Ga", "Ga", "Ga", "Ga", "N", "N", "N", "N", "N", "N", "Ga", "Ga", "Ga", "Ga", "Ga", "Ga", "N", "N", "N", "N", "N", "N", "Ga", "Ga", "Ga", "Ga", "Ga", "Ga", "N", "N", "N", "N", "N", "N", "Ga", "Ga", "Ga", "Ga", "Ga", "Ga", "N", "N", "N", "N", "N", "N", "Ga", "Ga", "Ga", "Ga", "Ga", "Ga", "Ga", "N", "N", "Ga", "N", "N", "N", "N", "Ga", "Ga", "Ga", "Ga", "Ga", "N", "N", "N", "N", "N", "N", "Ga", "Ga", "Ga", "Ga", "Ga", "B", "B", "Ni", "Ni", "Ni", "Ni", "Ni", "Ni", "Ni", "Ni", "B", "B", "B", "B", "B", "B", "B", "B", "Ni", "Ni", "Ni", "Ni", "Ni", "Ni", "Ni", "Ni", "B", "B", "B", "B", "B", "B", "B", "B", "Ni", "Ni", "Ni", "Ni", "Ni", "Ni", "Ni", "Ni", "B", "B", "B", "B", "B", "B", "B", "B", "Ni", "Ni", "Ni", "Ni"], "cartesian_positions_angstrom": [[-3.404, -5.962, -15.451], [-1.387, -8.038, -15.368], [-0.965, -1.85, -15.372], [-5.358, -3.899, -15.339], [-1.421, -6.092, -14.619], [-3.423, -4.004, -14.531], [-0.958, 0.014, -14.52], [-5.342, -1.906, -14.315], [-4.602, -7.068, -13.991], [-2.14, -2.919, -13.95], [-0.134, -5.013, -13.933], [-4.145, -0.796, -13.569], [-4.589, -5.225, -13.346], [-2.139, -1.094, -13.327], [-2.723, -7.04, -13.326], [-0.193, -3.134, -13.3], [-0.255, -6.959, -13.243], [-2.019, -4.735, -13.149], [-6.108, -0.458, -12.877], [-3.94, -2.801, -12.84], [0.044, -5.264, -12.164], [-1.817, -2.772, -12.138], [-1.618, -8.221, -12.155], [-3.248, -5.604, -11.948], [-6.366, -0.055, -10.752], [-4.717, -2.748, -10.744], [-0.0, -5.457, -10.713], [-1.636, -2.768, -10.68], [-1.6, -8.255, -10.684], [-3.22, -5.559, -10.54], [-4.808, -0.947, -10.096], [-1.563, -0.899, -10.097], [0.068, -3.588, -10.094], [-4.832, -6.558, -10.068], [-3.242, -3.652, -9.99], [-1.568, -6.435, -10.013], [-1.599, -0.927, -8.12], [0.006, -3.668, -8.123], [-4.777, -0.918, -8.105], [-4.803, -6.456, -8.11], [-1.581, -6.442, -8.088], [-3.185, -3.692, -8.059], [-0.002, -0.014, -7.469], [-3.185, -0.014, -7.463], [-4.782, -2.749, -7.454], [-1.587, -2.759, -7.461], [-3.2, -5.538, -7.461], [0.006, -5.506, -7.459], [-3.191, -5.529, -5.51], [-4.783, -2.759, -5.503], [0.001, -5.516, -5.509], [-1.591, -2.76, -5.508], [-3.186, 0.0, -5.509], [-0.001, -0.001, -5.512], [-4.785, -6.446, -4.869], [0.001, -3.678, -4.865], [-1.593, -6.443, -4.871], [-3.188, -3.683, -4.873], [-4.782, -0.917, -4.869], [-1.593, -0.92, -4.868], [-4.783, -6.443, -2.917], [0.0, -3.682, -2.917], [-1.594, -6.443, -2.917], [-3.188, -3.682, -2.917], [-4.783, -0.92, -2.917], [-1.594, -0.92, -2.917], [-3.188, -5.522, -2.277], [-4.783, -2.761, -2.277], [0.0, -5.522, -2.277], [-1.594, -2.761, -2.277], [-3.188, 0.0, -2.277], [0.0, 0.0, -2.277], [-3.188, -5.522, -0.32], [-4.783, -2.761, -0.32], [0.0, -5.522, -0.32], [-1.594, -2.761, -0.32], [-3.188, 0.0, -0.32], [0.0, 0.0, -0.32], [-4.783, -6.443, 0.32], [0.0, -3.682, 0.32], [-1.594, -6.443, 0.32], [-3.188, -3.682, 0.32], [-4.783, -0.92, 0.32], [-1.594, -0.92, 0.32], [-4.783, -6.443, 2.277], [0.0, -3.682, 2.277], [-1.594, -6.443, 2.277], [-3.188, -3.682, 2.277], [-4.783, -0.92, 2.277], [-1.594, -0.92, 2.277], [-3.188, -5.522, 2.917], [-4.783, -2.761, 2.917], [0.0, -5.522, 2.917], [-1.594, -2.761, 2.917], [-3.188, 0.0, 2.917], [0.0, 0.0, 2.917], [-3.2, -5.507, 4.856], [-4.789, -2.751, 4.87], [-0.013, -5.507, 4.867], [-1.603, -2.746, 4.868], [-3.195, 0.001, 4.863], [-0.014, 0.001, 4.866], [-4.79, -6.438, 5.488], [-0.012, -3.66, 5.511], [-1.614, -6.441, 5.487], [-3.192, -3.667, 5.509], [-4.792, -0.907, 5.516], [-1.607, -0.913, 5.532], [-1.619, -2.744, 8.135], [-3.191, -3.658, 7.463], [-4.799, -0.897, 7.46], [-0.034, -5.53, 7.997], [-1.637, -6.442, 7.418], [-1.62, -0.912, 7.501], [-4.796, -6.436, 7.42], [-0.021, -3.646, 7.471], [-4.779, -2.726, 8.104], [-6.391, 0.018, 8.118], [-3.213, -5.507, 8.077], [-1.626, -8.257, 8.142], [0.121, -3.801, 10.595], [-6.375, 0.046, 10.048], [-4.776, -2.711, 10.037], [-3.249, -5.498, 10.01], [-1.665, -8.215, 10.08], [-0.065, -5.579, 9.895], [-1.61, -2.884, 10.15], [-4.822, -6.413, 10.695], [-1.624, -0.412, 10.966], [-1.679, -6.353, 10.802], [-4.822, -0.881, 10.89], [-3.402, -3.793, 10.905], [0.26, -5.338, 12.331], [-1.563, -2.569, 11.532], [-4.178, -5.543, 12.991], [0.089, -3.442, 12.936], [-2.2, -7.591, 12.997], [-1.68, -1.419, 13.04], [0.374, -7.188, 13.11], [-1.593, -5.19, 13.181], [-3.502, -3.098, 13.215], [-5.491, -1.05, 13.226], [-4.072, -7.434, 13.747], [0.341, -5.303, 14.049], [-3.629, -1.181, 13.775], [-1.652, -3.294, 13.926], [-2.813, -6.259, 14.405], [-4.775, -4.136, 14.436], [-0.815, -8.3, 14.408], [-0.35, -2.127, 14.472], [1.166, -8.443, 15.211], [-0.82, -6.395, 15.309], [-4.752, -2.246, 15.297], [-2.773, -4.343, 15.306], [-0.28, -3.957, 15.533], [-4.666, -6.032, 15.484], [-2.274, -1.894, 15.443], [-2.695, -8.09, 15.449], [-2.686, -6.178, 16.255], [-0.695, -8.24, 16.236], [-4.67, -4.094, 16.263], [-0.284, -2.002, 16.246], [-1.457, -5.032, 16.829], [0.543, -7.104, 16.804], [-3.431, -2.956, 16.808], [-5.449, -0.86, 16.783], [-3.844, -7.218, 17.593], [-3.449, -1.007, 17.566], [0.554, -5.161, 17.627], [-1.448, -3.084, 17.599], [-5.322, -2.734, 17.799], [-3.333, -4.804, 17.821], [-0.944, -0.654, 17.804], [-1.34, -6.862, 17.827], [-1.341, -4.936, 18.617], [0.674, -7.001, 18.604], [-3.337, -2.877, 18.595], [-5.34, -0.772, 18.575], [-0.092, -3.81, 19.159], [-4.471, -5.859, 19.239], [-2.112, -1.722, 19.101], [-2.518, -7.897, 19.142], [-2.526, -5.958, 20.004], [-0.523, -8.058, 19.924], [-4.473, -3.94, 20.006], [-0.114, -1.874, 19.894]]}}], "notes_on_the_results": {"notes": ["the search could add or remove atoms at the chemical potentials given, as if from a reservoir, and the interface energy includes what that gained; had the two crystals been their only source, with pure elements left over, the same cells would give 1.56 J/m², or less if those elements reacted in turn"]}, "run_times": ["structure search with the learned potential PET-MAD, 8 runs (164 to 262 atoms): 1,047 to 2,138 s each on 16 vCPUs (AMD EPYC).", "r²SCAN relaxation in our DFT code, 3 runs (186 to 262 atoms): 310 to 867 s each on 16 vCPUs (AMD EPYC, Intel Xeon).", "r²SCAN single point in our DFT code (200 atoms): 1,629 s on 16 vCPUs (AMD EPYC).", "r²SCAN single point in our DFT code, 2 runs (186 to 262 atoms): 196 to 287 s each on 16 vCPUs (AMD EPYC)."]}